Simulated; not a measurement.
{"material": "amorphous SiO₂/largely crystalline HfO₂ with an oxide layer of 75% Po and 25% La", "family": "dipole layers between amorphous silica and largely crystalline hafnia", "design": {"dopant": "La", "codopant": "Po", "share": 75}, "added_cations_1e14_per_cm2": {"La": 1.81, "Po": 5.44}, "method": "Learned potentials made this structure. NEP89 quenched the two films, and PET-MAD relaxed them, and then, with every mass set to 25 u, melted the middle of the stack at 5000 K, held it at 3200 K for 4.5 ps, cooled it to 1400 K in 9 ps and then to 100 K, and relaxed it. r²SCAN at 500 eV (PAW, Γ point, dipole correction) then relaxed it for up to 12 steps, towards 0.12 eV/Å. Atoms tagged 0 stayed where the potentials put them, and those tagged 2 moved as one body. The undoped stacks' and crystalline oxides' values were calculated beforehand in the DFT code, with the same PAW files. A threshold shift is the vacuum step of a blank, which is the same stack with a layer of HfO₂, less this stack's.", "check_against_measurements": "This method missed its check: for six elements, differences between mean shifts were 0.32 V off, where 0.25 was allowed and predicting no change gives 0.44. That supports a large change's direction, and not its size. The other quantities are unchecked. No measured shift was compared for Po.", "limits": "There is no silicon channel, gate metal or fixed charge, and the layer was put at the interface by hand. The potentials have no explicit long-range electrostatics. PET-MAD's energies favour large dipoles more than r²SCAN's do, so it probably exaggerates differences between layers. The slab's free faces can set its gap. The melt's height is fixed by an assumed volume for each oxide, which the added thickness mostly repeats.", "note": "This is one small glass. Its step scatters from glass to glass by 0.6 to 1.2 V, depending on the layer, so only the mean of many is a prediction. A state's shares are as the DFT code divides it among the atoms, and another division would give other shares.", "zero_of_the_shifts": "The blank only adds HfO₂ to HfO₂, which should shift nothing, yet its vacuum step lies 0.26 ± 0.05 V from that of the stack with no layer, for an unknown cause. So the zero of these shifts is unsure by about that much, and those from the blank were mostly more negative than the measured ones.", "threshold_shift_of_all_cells_V": {"mean": -0.697, "standard_error": 0.066, "cells": 127, "mean_from_the_stack_with_no_layer": -0.438}, "r2SCAN": {"vacuum_step_hafnia_less_silica_eV": -0.945, "slab_gap_eV": 2.978, "highest_filled_state_shares": {"O": 0.95, "Si": 0.0, "Hf": 0.05, "La": 0.0, "Po": 0.0}, "lowest_empty_state_shares": {"O": 0.46, "Si": 0.0, "Hf": 0.04, "La": 0.02, "Po": 0.47}, "threshold_shift_V": -0.477, "largest_force_left_eV_per_angstrom": 0.133, "dopants": {"La": {"effective_coordination_number": 5.7, "oxygen_bond_angstrom": 2.439, "share_of_its_oxygens_on_Si": 0.31, "share_of_its_oxygens_on_Hf": 0.69}, "Po": {"effective_coordination_number": 3.57, "oxygen_bond_angstrom": 2.071, "share_of_its_oxygens_on_Si": 0.26, "share_of_its_oxygens_on_Hf": 0.58}}, "Si_O_Si_bridges": 45, "oxygens_on_one_Si": 7, "O_O_bonds": 0}, "structure_from_the_learned_potentials": {"cell_angstrom": [10.5, 10.5, 30.0], "elements": "O O Si O O O O O O Si Si O Si Si Si O O O Si O O O Si O O O Si Si O O Si O O O Si O Si O O Si O O O O O Si O Si O Si Si O O Si Si Si O O O O O Si O O O O Si Si O O O O Hf Hf O Hf O O Hf O Hf O O Hf Hf O Hf O Hf O O O O O O Hf O O O O O Hf O Hf O O Hf Hf O O Hf O O O O O O O O O Hf O O O O Hf O O Hf Hf Hf O O Hf O Hf Hf O O O O O Hf O O O La O O O O O O O Po Po O O Po La Po O O Po O Po O", "tags": "10000100011111010100010000011110100100011101110110011100100100010010101011121212111122212122221111112211112121212221212212112212111122222222112211111111111111111111111", "positions_angstrom": [[5.229, 4.292, 10.335], [2.27, 1.735, 8.59], [4.449, 5.534, 6.392], [8.019, 7.15, 5.4], [8.524, 3.012, 6.624], [0.05, 4.606, 10.788], [5.318, 6.712, 5.651], [0.569, 9.319, 8.84], [6.514, 10.289, 7.89], [3.229, 0.86, 9.652], [3.121, 6.077, 11.254], [5.959, 8.681, 10.044], [8.344, 0.4, 14.935], [3.358, 0.397, 12.575], [6.81, 8.898, 8.707], [7.224, 0.734, 11.005], [5.598, 1.404, 6.027], [8.342, 9.005, 9.28], [6.651, 0.181, 6.292], [6.735, 7.722, 7.597], [9.37, 0.597, 8.043], [5.591, 7.627, 12.607], [8.494, 4.187, 7.737], [1.124, 5.967, 8.515], [9.398, 8.479, 7.09], [2.342, 7.92, 7.368], [1.857, 1.486, 7.002], [9.379, 3.525, 10.41], [4.775, 1.245, 10.014], [4.928, 0.532, 18.894], [8.645, 0.819, 11.807], [7.057, 4.287, 8.437], [4.154, 7.032, 10.51], [2.818, 5.676, 6.298], [5.484, 4.293, 8.782], [10.416, 4.444, 17.072], [4.62, 2.615, 6.525], [8.17, 0.663, 5.855], [8.886, 5.684, 7.32], [5.684, 7.382, 10.966], [8.763, 9.296, 15.07], [8.038, 4.137, 11.051], [1.88, 10.378, 6.77], [5.044, 6.547, 14.922], [1.96, 3.546, 18.468], [1.204, 5.467, 10.058], [4.791, 5.529, 7.987], [5.09, 6.227, 13.388], [9.381, 9.911, 11.599], [1.972, 9.331, 8.003], [1.638, 6.504, 7.049], [9.52, 2.069, 11.13], [4.981, 0.507, 12.463], [6.457, 4.479, 11.436], [9.27, 1.555, 6.72], [6.573, 7.714, 5.978], [1.583, 6.752, 11.076], [0.367, 1.914, 6.443], [4.869, 4.063, 5.792], [6.166, 5.05, 12.984], [4.868, 2.918, 8.126], [9.285, 6.987, 6.438], [3.149, 9.836, 8.995], [6.092, 2.835, 11.963], [9.59, 3.572, 8.765], [6.321, 9.27, 5.505], [5.781, 1.404, 11.315], [9.541, 9.507, 8.346], [2.586, 0.862, 11.177], [3.066, 2.214, 6.205], [2.651, 4.769, 10.363], [0.346, 6.641, 6.047], [4.86, 4.483, 20.45], [8.367, 4.325, 20.448], [10.135, 0.611, 20.943], [3.154, 0.79, 23.063], [6.661, 0.37, 20.904], [8.403, 9.882, 22.584], [4.754, 9.77, 20.457], [6.652, 7.477, 24.598], [6.628, 1.84, 19.348], [6.859, 0.426, 15.583], [10.121, 5.891, 20.944], [10.466, 8.214, 15.501], [10.153, 6.038, 23.074], [3.149, 4.664, 24.548], [8.407, 3.373, 24.171], [8.017, 3.179, 18.677], [4.905, 8.625, 24.169], [0.502, 0.469, 13.271], [1.405, 7.154, 22.782], [4.902, 1.909, 22.778], [4.904, 7.156, 22.78], [3.151, 9.914, 24.531], [8.305, 1.035, 13.412], [8.536, 9.871, 20.403], [3.44, 1.803, 16.808], [1.287, 6.006, 18.93], [8.267, 0.574, 18.864], [5.758, 8.2, 20.27], [10.152, 7.476, 24.597], [3.154, 6.037, 23.075], [3.174, 0.639, 20.959], [1.535, 4.534, 20.472], [7.106, 6.801, 16.978], [6.695, 3.136, 20.868], [6.652, 6.04, 23.072], [3.317, 1.961, 18.976], [10.157, 2.224, 24.591], [1.963, 7.449, 16.553], [8.404, 8.628, 24.169], [8.18, 8.166, 19.436], [8.408, 4.632, 22.592], [1.408, 1.908, 22.772], [1.399, 9.88, 22.584], [5.04, 3.049, 18.889], [6.656, 9.92, 24.541], [2.96, 8.957, 19.582], [4.909, 9.881, 22.585], [10.158, 4.666, 24.549], [1.426, 10.138, 20.428], [3.153, 2.22, 24.598], [3.159, 5.71, 21.011], [8.393, 5.675, 18.887], [4.899, 4.63, 22.592], [4.903, 3.373, 24.173], [6.683, 5.718, 20.851], [6.654, 4.667, 24.542], [8.606, 5.511, 16.786], [6.416, 6.888, 18.974], [9.917, 7.08, 19.279], [9.454, 1.27, 15.778], [8.402, 7.157, 22.78], [10.155, 0.789, 23.065], [6.653, 2.227, 24.594], [1.404, 8.624, 24.169], [6.653, 0.791, 23.066], [3.156, 7.474, 24.6], [10.153, 9.918, 24.54], [8.405, 1.908, 22.778], [3.116, 3.215, 20.6], [9.867, 7.209, 17.226], [1.406, 3.373, 24.17], [1.404, 4.629, 22.589], [0.008, 8.77, 20.097], [4.919, 5.648, 18.878], [10.044, 2.135, 18.281], [1.54, 0.829, 18.827], [3.631, 5.785, 12.75], [9.453, 6.155, 14.96], [3.075, 1.424, 13.855], [0.282, 3.391, 14.295], [0.979, 9.868, 15.915], [4.352, 9.943, 15.524], [1.801, 5.175, 17.157], [9.112, 4.378, 13.889], [6.689, 6.155, 10.786], [0.423, 7.98, 13.59], [3.126, 9.004, 17.339], [6.241, 8.37, 15.504], [4.748, 1.393, 15.311], [8.035, 3.992, 15.559], [2.83, 9.422, 12.886], [0.976, 1.31, 15.008], [10.239, 3.439, 20.24], [0.828, 9.21, 12.083], [4.931, 8.153, 17.546]]}, "structure_after_r2SCAN": {"cell_angstrom": [10.5, 10.5, 30.0], "elements": "O O Si O O O O O O Si Si O Si Si Si O O O Si O O O Si O O O Si Si O O Si O O O Si O Si O O Si O O O O O Si O Si O Si Si O O Si Si Si O O O O O Si O O O O Si Si O O O O Hf Hf O Hf O O Hf O Hf O O Hf Hf O Hf O Hf O O O O O O Hf O O O O O Hf O Hf O O Hf Hf O O Hf O O O O O O O O O Hf O O O O Hf O O Hf Hf Hf O O Hf O Hf Hf O O O O O Hf O O O La O O O O O O O Po Po O O Po La Po O O Po O Po O", "tags": "10000100011111010100010000011110100100011101110110011100100100010010101011121212111122212122221111112211112121212221212212112212111122222222112211111111111111111111111", "positions_angstrom": [[5.208, 4.315, 10.33], [2.27, 1.735, 8.59], [4.449, 5.534, 6.392], [8.019, 7.15, 5.4], [8.524, 3.012, 6.624], [-0.021, 4.721, 10.78], [5.318, 6.712, 5.651], [0.569, 9.319, 8.84], [6.514, 10.289, 7.89], [3.249, 0.867, 9.632], [3.094, 6.104, 11.28], [5.954, 8.68, 10.039], [8.342, 0.674, 14.882], [3.396, 0.491, 12.568], [6.81, 8.898, 8.707], [7.256, 0.813, 10.938], [5.598, 1.404, 6.027], [8.343, 9.001, 9.282], [6.651, 0.181, 6.292], [6.735, 7.722, 7.597], [9.37, 0.597, 8.043], [5.588, 7.651, 12.591], [8.494, 4.187, 7.737], [1.124, 5.967, 8.515], [9.398, 8.479, 7.09], [2.342, 7.92, 7.368], [1.857, 1.486, 7.002], [9.37, 3.574, 10.401], [4.797, 1.241, 9.979], [4.931, 0.926, 18.7], [8.675, 0.902, 11.752], [7.057, 4.287, 8.437], [4.153, 7.018, 10.517], [2.818, 5.676, 6.298], [5.484, 4.293, 8.782], [10.377, 4.795, 16.95], [4.62, 2.615, 6.525], [8.17, 0.663, 5.855], [8.886, 5.684, 7.32], [5.683, 7.38, 10.956], [8.75, 9.579, 15.032], [8.01, 4.116, 11.069], [1.88, 10.378, 6.77], [5.045, 6.649, 14.918], [1.965, 3.941, 18.296], [1.185, 5.521, 10.07], [4.791, 5.529, 7.987], [5.075, 6.265, 13.402], [9.402, 9.987, 11.568], [1.972, 9.331, 8.003], [1.638, 6.504, 7.049], [9.579, 2.12, 11.078], [5.023, 0.503, 12.424], [6.428, 4.485, 11.441], [9.27, 1.555, 6.72], [6.573, 7.714, 5.978], [1.58, 6.817, 11.06], [0.367, 1.914, 6.443], [4.869, 4.063, 5.792], [6.12, 5.074, 12.978], [4.868, 2.918, 8.126], [9.285, 6.987, 6.438], [3.149, 9.836, 8.995], [6.037, 2.85, 11.964], [9.59, 3.572, 8.765], [6.321, 9.27, 5.505], [5.796, 1.422, 11.281], [9.541, 9.507, 8.346], [2.616, 0.893, 11.15], [3.066, 2.214, 6.205], [2.602, 4.784, 10.424], [0.346, 6.641, 6.047], [4.846, 4.89, 20.304], [8.341, 4.739, 20.316], [10.141, 1.036, 20.774], [3.147, 1.214, 22.91], [6.65, 0.769, 20.733], [8.397, 10.305, 22.432], [4.768, 10.22, 20.316], [6.646, 7.9, 24.445], [6.625, 2.258, 19.176], [6.851, 0.76, 15.506], [10.107, 6.32, 20.804], [10.482, 8.51, 15.431], [10.146, 6.461, 22.922], [3.143, 5.087, 24.395], [8.4, 3.796, 24.018], [7.998, 3.609, 18.496], [4.898, 9.048, 24.016], [0.55, 0.71, 13.128], [1.398, 7.577, 22.629], [4.895, 2.332, 22.625], [4.897, 7.579, 22.627], [3.145, 10.338, 24.378], [8.314, 1.203, 13.326], [8.541, 10.293, 20.255], [3.444, 2.202, 16.625], [1.261, 6.398, 18.779], [8.256, 0.973, 18.705], [5.612, 8.576, 20.075], [10.145, 7.899, 24.444], [3.147, 6.46, 22.922], [3.169, 1.046, 20.787], [1.541, 4.94, 20.33], [7.115, 7.203, 16.811], [6.7, 3.525, 20.717], [6.646, 6.464, 22.919], [3.319, 2.371, 18.798], [10.151, 2.647, 24.438], [1.923, 7.804, 16.423], [8.397, 9.051, 24.016], [8.133, 8.545, 19.406], [8.402, 5.056, 22.439], [1.401, 2.331, 22.62], [1.392, 10.303, 22.431], [5.036, 3.45, 18.743], [6.649, 10.343, 24.388], [2.939, 9.367, 19.386], [4.902, 10.304, 22.432], [10.152, 5.089, 24.396], [1.414, 10.556, 20.27], [3.147, 2.644, 24.445], [3.148, 6.122, 20.844], [8.36, 6.084, 18.758], [4.892, 5.053, 22.439], [4.896, 3.796, 24.02], [6.663, 6.132, 20.698], [6.647, 5.09, 24.39], [8.552, 5.833, 16.695], [6.372, 7.299, 18.819], [9.883, 7.483, 19.158], [9.478, 1.579, 15.653], [8.395, 7.58, 22.627], [10.149, 1.212, 22.912], [6.647, 2.65, 24.441], [1.397, 9.047, 24.016], [6.647, 1.214, 22.913], [3.149, 7.897, 24.448], [10.146, 10.341, 24.387], [8.398, 2.331, 22.625], [3.104, 3.616, 20.442], [9.838, 7.538, 17.117], [1.4, 3.796, 24.018], [1.397, 5.052, 22.436], [-0.004, 9.234, 19.808], [4.912, 6.024, 18.712], [10.042, 2.526, 18.181], [1.546, 1.225, 18.651], [3.597, 5.843, 12.785], [9.492, 6.464, 14.878], [3.139, 1.638, 13.733], [0.301, 3.721, 14.224], [0.998, 10.199, 15.774], [4.352, 10.299, 15.43], [1.734, 5.546, 17.017], [9.161, 4.742, 13.816], [6.696, 6.159, 10.79], [0.39, 8.19, 13.516], [3.12, 9.35, 17.235], [6.162, 8.634, 15.295], [4.77, 1.723, 15.188], [8.015, 4.33, 15.407], [2.818, 9.554, 12.945], [0.974, 1.582, 14.853], [10.218, 3.87, 20.095], [0.869, 9.389, 12.038], [4.902, 8.485, 17.356]]}, "run_times": ["melt and quench of 2 cells with the learned potential PET-MAD, 64 runs (167 atoms): 2,121 to 5,614 s each on 4 vCPUs (AMD EPYC, Intel Xeon).", "r²SCAN relaxation, 128 runs (167 atoms): 525 to 2,650 s each on 16 vCPUs (AMD EPYC, Intel Xeon).", "HSE06 single point, 4 runs (167 atoms): 605 to 1,013 s each on 16 vCPUs (AMD EPYC)."]}